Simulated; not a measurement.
{"formula": "BaCN2", "space_group": "R-3c", "property": "point defect", "of": {"defect": "N vacancy"}, "method": {"name": "r²SCAN supercell at one k-point, searched from several starting structures in PBEsol, corrected for its size, and set against HSE06's band edges", "program": "VASP 6.6.1, with our DFT code for the band edges and the permittivity, and pydefect 0.10.1 for the correction", "known_error": "Seven anion vacancies' levels were 0.6 eV from measured ones on average; formation energies were 0.5 eV off for Schottky and Frenkel pairs, nearly all in halides, and a like calculation of neutral oxygen vacancies was 0.8 eV off."}, "notes": ["The remaining notes are on the crystal's structure and ground state.", "A real form can lie above another if it is made at high pressure or temperature. DFT can also misrank two forms, as r²SCAN puts rutile above anatase, and hcp Co above bcc.", "The gap in r²SCAN is typically 20 to 30% too narrow, by our tests."], "caution": "Some of these results are doubtful; see the notes after them.", "values": {"host_band_gap_eV": 3.28, "stable_charges": [1, 0], "further_charges_may_be_stable": true, "transition_levels": [{"charges": "+1/0", "above_valence_band_eV": null, "below_conduction_band_eV": null}], "formation_energy_with_fermi_level_at_valence_band_top_eV": {"+1": -2.39, "0": null}, "formation_energy_with_fermi_level_in_mid_gap_eV": -0.75, "growth_for_these_energies": {"favours_the_defect": "most", "chemical_potentials_from_elements_at_0_K_eV": {"N": -1.65}, "in_equilibrium_with": ["solid Ba₂C₃ from our own calculations", "solid Ba₂N from the Materials Project"]}, "opposite_growth": {"chemical_potentials_from_elements_at_0_K_eV": {"N": -1.03}, "in_equilibrium_with": ["N₂ gas at 1000 K and 1 bar"], "adds_to_formation_energy_eV": 0.62}, "unpaired_electrons": {"+1": 0, "0": 1}}, "structure": {"cell": {"a": 14.879, "c": 7.522}, "sites": [["Ba", "18e", 0.2084, 0, 0.25], ["C", "18e", 0.783, 0, 0.25], ["N", "36f", 0.0465, 0.2392, 0.8931]], "relaxed_in": "r²SCAN", "starting_structure": "a calculated one from the Materials Project"}, "ground_state": {"method": "r²SCAN", "program": "our DFT code", "energy_above_hull_meV_per_atom": 53, "magnetic_order": "none"}, "notes_on_the_results": {"notes": ["By its imaginary polar vibration the perfect crystal would distort at 0 K, and these numbers are for the undistorted form.", "Charges from +3 to +1 were calculated, in a supercell of 48 atoms whose images lie 9.9 Å apart. There, at one mean-value k-point, away from Γ, VASP relaxed four defect structures with PBEsol, and then, with r²SCAN, the best at each charge that the defect held. A relaxation stops, often at its first step in the second functional, once it is predicted to gain under 4 meV more in the first or 8 meV in the second, and that gain is counted. One that runs out of steps may have up to 50 meV left. The size correction (after Kumagai and Oba) uses a static permittivity taken as 8.3 to 11.0 by axis. In our DFT code's perturbation theory with r²SCAN a polar vibration is imaginary, at 33i cm⁻¹, so the crystal has no static permittivity of its own, and that vibration is taken as real and very soft.", "Aligned by the mean electrostatic potential, HSE06's valence-band top lies 0.47 eV below r²SCAN's, and its conduction-band bottom 0.28 eV above r²SCAN's, whose gap is 2.53 eV with the supercell's settings. Unless it is said below, a deep level stays put while those edges move, so its depth changes by that edge's shift.", "It isn't known whether the defect can turn negative.", "At a charge of +1, its nearest C (at first 1.23 Å away) moves about 0.5 Å inwards. At a charge of 0 the defect has the localised electron. 30% of its orbital is on one N, with 24% on one C and 25% in all on three Ba nearby. The N's bond to C, of 1.18 Å, lengthens by 0.04 Å, and its 4 bonds to Ba, of 3.09 to 3.39 Å, change by between −0.33 and +0.16 Å. The N moves 0.36 Å relative to those neighbours.", "The following capture's numbers are only for information, and aren't settled, since the energy of one of its two charges isn't. At a charge of 0 the defect can capture a hole from the valence-band top, which frees 2.69 eV. The atoms then move, by 5.5 amu^½ Å in mass-weighted distance, and give 0.81 eV to phonons, so the emission peaks at 1.88 eV. Of that relaxation, 0.36 eV is the correction for the cell's size, mostly for the ions' polarisation beyond it. The motion and its forces are only those within the cell. By the forces that set off that motion, the phonons' mean energy is 110 meV, and so the Huang–Rhys factor is 7.4. That makes the band 0.70 eV wide at half its height in the cold, and 0.71 eV at 300 K. The two states' parabolas cross 1.1 eV up, which is the classical barrier to capture without light. Any error in HSE06's gap passes into these energies.", "No run was made at a negative charge, since the search stops where PBEsol shows no level of the defect's own for more electrons, so such a state isn't ruled out.", "At a charge of 0 the electron is loosely trapped. In our tests such ones came out up to 1.1 eV deeper than in HSE06, so that charge's energy and levels aren't settled.", "These numbers aren't settled, and are only for information. With the Fermi level at the valence-band top, the formation energy came out at 0.30 eV at a charge of 0. A localised carrier's energy is from an orbital of the distorted cell without it, and moves with its band edge from r²SCAN to HSE06. Counted from the valence-band top, the runs put the level (+1/0) at 2.69 eV.", "N₂ is taken as no richer than at 1000 K and 1 bar, and all else is at 0 K. With the Fermi level less than 2.39 eV above the valence-band top its energy is below zero, so it would form until it had pushed the Fermi level back.", "HSE06 often makes so wide a gap too narrow, by a few tenths of an eV or, in the widest, by over 2 eV, so levels may lie further from one edge or both than is given, and one just inside the true gap may be missed. The edges' error also passes into the formation energies of charged states, and of those with a shallow or localised carrier.", "The remaining notes are on the crystal's structure and ground state.", "The crystal lies 53 meV per atom above another structure of this formula, one from our own calculations in space group I4/mcm."]}, "run_times": {"this_property": ["Our DFT code, r²SCAN single point (24 atoms, 3×3×3 k-mesh): 10 s on 4 vCPUs (Intel Xeon 6975P-C).", "Our DFT code, HSE06 single point with band energies (24 atoms, 3×3×3 k-mesh, bands at 2 k-points): 2.2 min on 16 vCPUs (AMD EPYC).", "Our DFT code, r²SCAN single point with band energies (24 atoms, 54 k-points, bands at 4 k-points): 20 s on 4 vCPUs (AMD EPYC).", "Our DFT code, r²SCAN DFPT Γ-point phonons, permittivity and Born charges with their ground state (24 atoms, 32 k-points, further k-points of its own for the field's response): 89 s on 16 vCPUs (AMD EPYC).", "pydefect, finite-size charge corrections, 9 runs: 2 to 4 s each on 4 vCPUs (AMD EPYC), summing to 25 s.", "Its runs, timed or not, include those on the perfect crystal, and any on an element, but not those behind its hull of competing phases."]}}